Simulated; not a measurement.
{"formula": "Zn2I3Br", "space_group": "Pmm2", "property": "spin–orbit splittings at the band edges", "method": {"name": "r²SCAN with spin–orbit coupling", "program": "dft", "known_error": "In our tests on 11 semiconductors with no atom heavier than tellurium, r²SCAN's split-off energies were typically 5% under the measured ones (in Carrier and Wei, arXiv:cond-mat/0403409), while its gaps are usually too narrow, and its spin splittings have had only one test against measurement (Sakano et al., arXiv:1205.3005)."}, "notes": ["The bands, and so the gap, were made self-consistent with spin–orbit coupling, with no atom moved.", "The remaining notes are on the crystal's structure and ground state.", "The gap of a halide in r²SCAN+rVV10 is typically 25 to 35% too narrow, by our tests.", "With spin–orbit coupling a gap in r²SCAN+rVV10 is usually too narrow, so it needn't be nearer the real one than the gap without."], "structure": {"cell": {"a": 4.05, "b": 4.123, "c": 12.13}, "sites": [["Zn", "1a", 0, 0, 0], ["Zn", "1d", 0.5, 0.5, 0.4823], ["I", "1b", 0, 0.5, 0.3473], ["I", "1b", 0, 0.5, 0.8684], ["I", "1c", 0.5, 0, 0.6154], ["Br", "1c", 0.5, 0, 0.1148]], "relaxed_in": "r²SCAN+rVV10", "starting_structure": "a calculated one from the Open Quantum Materials Database"}, "values": {"r²SCAN_gap_without_the_coupling_eV": 2.71, "r²SCAN_gap_with_the_coupling_eV": 2.49, "valence_top_at": "Γ", "conduction_bottom_at": "Γ", "valence_spin_splitting_meV": 0, "valence_spin_splitting_coefficient_α_eV_Å": 0.1, "conduction_spin_splitting_meV": 0, "conduction_spin_splitting_coefficient_α_eV_Å": 0.16}, "ground_state": {"method": "r²SCAN+rVV10", "program": "dft", "energy_above_hull_meV_per_atom": 11, "magnetic_order": "none"}, "notes_on_the_results": {"notes": ["Without the coupling, neither edge is a threefold level that lies clear of the other bands, so no split-off energy is given.", "Spins at the valence edge: the band's two branches lie within 1 meV of each other. Near Γ they part by 2αk, with a linear coefficient α of 0.10 eV Å along [0 1 0] and next to nothing across it. The spins keep mostly to one axis, along [1 0 0]. Their component along it makes up 95% of their squared length, with each direction of k weighted by its splitting squared. Rashba's pattern makes up 71% of the spins' squared length, with the same weights.", "Spins at the conduction edge: the band's two branches lie within 1 meV of each other. Near Γ they part by 2αk, with a linear coefficient α of 0.16 eV Å along [0 1 0] and next to nothing across it. The spins keep mostly to one axis, along [1 0 0]. Their component along it makes up 93% of their squared length, with each direction of k weighted by its splitting squared. Rashba's pattern makes up 76% of the spins' squared length, with the same weights."]}, "run_times": {"this_property": ["r²SCAN single point, 2 runs (6 atoms): 8 s (50 k-points) and 19 s (196 k-points) on 4 vCPUs (Intel Xeon).", "r²SCAN single point with band energies, 3 runs (6 atoms, 50 k-points): from 9 s (bands at 21 k-points) to 24 s (bands at 91 k-points) on 4 vCPUs (Intel Xeon), summing to 53 s.", "r²SCAN+SOC single point with band energies (6 atoms, 50 k-points, with a search for the band edges over many further k-points): 34 s on 16 vCPUs (Intel Xeon).", "Together these used 14 vCPU-minutes."]}}